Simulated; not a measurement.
{"formula": "BaCa2IrO5", "space_group": "Immm", "property": "plasma frequency and Fermi velocity", "method": {"name": "r²SCAN", "program": "The DFT code and BoltzTraP2 26.3.1", "known_error": "In our tests on 28 metals, its plasma frequencies missed the measured ones by 13% in the median and were mostly too high, most of all in the magnets Fe and FeSn, at 1.7 and 2.6 times the measured."}, "notes": ["BoltzTraP2 interpolated the bands from 1737 irreducible k-points. The sums over the Fermi surface are at 300 K, without spin–orbit coupling. The plasma frequency is Drude's, unscreened. All electrons are taken to have one mean free path λ, which isn't calculated. Correlations that make electrons heavier are left out."], "caution": "Some of these results are doubtful; see the notes after them.", "values": {"plasma_frequency_eV": 2.52, "rms_fermi_velocity_1e5_m_per_s": 4.08, "resistivity_times_mean_free_path_1e-16_ohm_m2": 31.8, "lowest_plasma_frequency_eV": 0.14, "highest_plasma_frequency_eV": 4.33, "resistivity_times_mean_free_path_along_best_axis_1e-16_ohm_m2": 10.7, "resistivity_times_mean_free_path_along_worst_axis_1e-16_ohm_m2": null}, "structure": {"cell": {"a": 3.791, "b": 5.825, "c": 11.329}, "sites": [["Ba", "2a", 0, 0, 0], ["Ca", "4j", 0.5, 0, 0.2851], ["Ir", "2c", 0.5, 0.5, 0], ["O", "2d", 0.5, 0, 0.5], ["O", "8l", 0, 0.2341, 0.364]], "relaxed_in": "r²SCAN", "starting_structure": "a calculated one from the Alexandria database"}, "ground_state": {"method": "r²SCAN", "program": "dft", "energy_above_hull_meV_per_atom": 52, "magnetic_order": "none"}, "notes_on_the_results": {"notes": ["The plasma frequency is 4.33 eV along a, 0.43 along b and 0.14 along c, with a root mean square of 2.52. On their own k-mesh, these sums have 0.20 states per eV and atom at the Fermi level.", "The resistivity times λ is 10.7 × 10⁻¹⁶ Ω m² along a, 1100 along b and 9500 along c, with a harmonic mean of 31.8. A product of over 999 isn't given as a value, since it is only rough, and the k-mesh's noise can make it far too low.", "A plasma frequency under 0.2 eV may be mostly the k-mesh's noise.", "Its free electrons move almost only along one direction. Such a metal often opens a gap by a Peierls distortion, which needs a larger cell or less symmetry than the relaxation allows.", "The remaining notes are on the crystal's structure and ground state.", "Spin–orbit coupling takes the ground state's density of states at the Fermi level from 0.21 to 0.26 per eV per atom."]}, "run_times": {"this_property": ["r²SCAN single point with band energies (9 atoms, 432 k-points, bands at 110 k-points): 22 s on 4 vCPUs (AMD EPYC).", "r²SCAN single point with band energies, 7 runs (9 atoms, 432 k-points): from 10 s (bands at 249 k-points) to 16 s (bands at 868 k-points) on 16 vCPUs (AMD EPYC), summing to 86 s.", "BoltzTraP2, band interpolation and Boltzmann transport, 4 runs (9 atoms, 3 bands): from 3 s (110 irreducible k-points) to 22 s (1,737 irreducible k-points) on 4 vCPUs (AMD EPYC), summing to 36 s.", "Together these used 27 vCPU-minutes."]}}